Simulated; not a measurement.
{"material": "amorphous SiO₂/largely crystalline HfO₂ with an oxide layer of 50% Ga and 50% Sn", "family": "dipole layers between amorphous silica and largely crystalline hafnia", "design": {"dopant": "Sn", "codopant": "Ga", "share": 50}, "added_cations_1e14_per_cm2": {"Ga": 3.63, "Sn": 3.63}, "method": "Learned potentials made this structure. NEP89 quenched the two films, and PET-MAD relaxed them, and then, with every mass set to 25 u, melted the middle of the stack at 5000 K, held it at 3200 K for 4.5 ps, cooled it to 1400 K in 9 ps and then to 100 K, and relaxed it. r²SCAN at 500 eV (PAW, Γ point, dipole correction) then relaxed it for up to 12 steps, towards 0.12 eV/Å. Atoms tagged 0 stayed where the potentials put them, and those tagged 2 moved as one body. The undoped stacks' and crystalline oxides' values were calculated beforehand in the DFT code, with the same PAW files. A threshold shift is the vacuum step of a blank, which is the same stack with a layer of HfO₂, less this stack's.", "check_against_measurements": "This method missed its check: for six elements, differences between mean shifts were 0.32 V off, where 0.25 was allowed and predicting no change gives 0.44. That supports a large change's direction, and not its size. The other quantities are unchecked. No measured shift was compared for Ga. No measured shift was compared for Sn.", "limits": "There is no silicon channel, gate metal or fixed charge, and the layer was put at the interface by hand. The potentials have no explicit long-range electrostatics. PET-MAD's energies favour large dipoles more than r²SCAN's do, so it probably exaggerates differences between layers. The slab's free faces can set its gap. The melt's height is fixed by an assumed volume for each oxide, which the added thickness mostly repeats.", "note": "This is one small glass. Its step scatters from glass to glass by 0.6 to 1.2 V, depending on the layer, so only the mean of many is a prediction. A state's shares are as the DFT code divides it among the atoms, and another division would give other shares.", "zero_of_the_shifts": "The blank only adds HfO₂ to HfO₂, which should shift nothing, yet its vacuum step lies 0.26 ± 0.05 V from that of the stack with no layer, for an unknown cause. So the zero of these shifts is unsure by about that much, and those from the blank were mostly more negative than the measured ones.", "threshold_shift_of_all_cells_V": {"mean": 0.035, "standard_error": 0.071, "cells": 122, "mean_from_the_stack_with_no_layer": 0.296}, "r2SCAN": {"vacuum_step_hafnia_less_silica_eV": -0.48, "slab_gap_eV": 2.224, "highest_filled_state_shares": {"O": 0.94, "Si": 0.0, "Hf": 0.06, "Sn": 0.0, "Ga": 0.01}, "lowest_empty_state_shares": {"O": 0.58, "Si": 0.02, "Hf": 0.02, "Sn": 0.35, "Ga": 0.03}, "threshold_shift_V": -1.113, "largest_force_left_eV_per_angstrom": 0.118, "dopants": {"Ga": {"effective_coordination_number": 4.23, "oxygen_bond_angstrom": 1.872, "share_of_its_oxygens_on_Si": 0.0, "share_of_its_oxygens_on_Hf": 0.81}, "Sn": {"effective_coordination_number": 4.68, "oxygen_bond_angstrom": 2.026, "share_of_its_oxygens_on_Si": 0.06, "share_of_its_oxygens_on_Hf": 0.62}}, "Si_O_Si_bridges": 47, "oxygens_on_one_Si": 2, "O_O_bonds": 0}, "structure_from_the_learned_potentials": {"cell_angstrom": [10.5, 10.5, 29.0], "elements": "O O O Si O O Si O O Si Si Si O O Si Si O Si O Si O Si Si Si O O Si O Si O O O Si Si O O Si O O Si O O Si O O O O O O O O O O Si O Si Si O O Si O O O O O O O O Si O O O O O O O Hf Hf Hf Hf Hf Hf O Hf O Hf O O O O Hf O Hf O O O Hf O O Hf O O O O O O Hf Hf O O O O Hf Hf O O O O O O O O O O Hf O O O O O Hf Hf Hf Hf O Hf O Hf O O O O O Hf Sn Ga O O Ga Sn Sn O O O O Sn Ga O O O O O Ga O O O", "tags": "1001000010000011101111011111001000101000010000101111001100011000011101012112222121111112122211222211221111112121212121112122212122112222121212211111111111111111111111", "positions_angstrom": [[9.539, 10.024, 13.184], [1.394, 6.51, 7.491], [8.62, 4.161, 5.234], [0.438, 6.539, 11.081], [8.257, 10.079, 8.774], [5.277, 7.773, 5.706], [3.845, 8.242, 6.274], [9.301, 0.424, 6.672], [5.117, 8.342, 10.219], [4.896, 7.31, 8.984], [1.675, 0.043, 8.859], [8.517, 4.153, 8.362], [9.757, 8.275, 7.405], [2.667, 0.768, 7.822], [8.472, 9.96, 10.414], [7.075, 2.245, 11.094], [5.726, 2.273, 12.03], [6.628, 7.547, 6.56], [4.271, 5.959, 9.676], [2.774, 0.088, 11.81], [4.064, 2.226, 10.027], [7.522, 7.635, 12.521], [4.367, 3.67, 6.276], [4.753, 8.265, 11.808], [10.095, 9.958, 10.698], [9.928, 5.398, 11.642], [8.401, 4.976, 11.283], [0.427, 7.83, 12.089], [2.022, 5.938, 6.109], [6.277, 7.185, 8.126], [8.028, 8.608, 11.25], [3.202, 4.806, 6.142], [3.911, 0.792, 6.812], [8.727, 9.536, 7.323], [6.548, 2.576, 9.582], [3.847, 7.892, 7.878], [0.105, 9.427, 12.156], [3.892, 2.138, 5.854], [4.679, 3.568, 7.866], [0.535, 7.675, 8.212], [0.061, 2.708, 6.403], [1.26, 1.399, 18.012], [7.195, 4.681, 5.904], [7.486, 8.92, 6.492], [1.434, 8.998, 8.456], [0.747, 5.16, 5.392], [10.223, 5.782, 16.138], [3.81, 9.864, 6.031], [0.007, 7.078, 9.622], [7.766, 0.782, 11.079], [6.013, 8.178, 12.772], [3.111, 1.639, 12.372], [7.202, 4.192, 7.442], [10.064, 4.243, 6.053], [7.425, 6.106, 11.9], [3.469, 5.707, 11.088], [5.148, 2.332, 8.794], [7.341, 6.294, 5.843], [0.371, 0.977, 8.658], [4.226, 2.68, 11.583], [2.394, 0.088, 10.282], [2.702, 7.331, 5.519], [9.688, 4.899, 7.505], [8.979, 2.593, 8.478], [5.714, 4.137, 5.426], [1.87, 5.8, 10.934], [3.842, 4.242, 11.705], [8.254, 4.99, 9.683], [9.943, 1.676, 7.527], [3.861, 6.935, 12.07], [5.21, 1.019, 7.808], [4.014, 9.659, 12.175], [9.976, 0.843, 23.766], [1.575, 6.157, 17.969], [2.96, 9.682, 20.096], [1.227, 3.236, 21.75], [2.98, 4.653, 22.232], [1.227, 1.991, 23.338], [8.233, 7.235, 23.341], [9.902, 5.513, 18.178], [6.479, 4.654, 22.231], [8.486, 2.799, 19.748], [10.034, 7.092, 19.436], [8.255, 8.216, 19.548], [1.457, 3.263, 15.292], [2.99, 0.324, 18.372], [0.668, 3.801, 17.731], [8.238, 8.485, 21.759], [10.045, 4.412, 20.043], [1.229, 5.764, 21.951], [9.98, 9.9, 22.244], [1.231, 8.485, 21.758], [1.165, 2.827, 19.636], [3.528, 1.298, 16.416], [9.983, 8.532, 23.721], [2.978, 8.534, 23.714], [8.228, 1.988, 23.336], [2.977, 3.286, 23.706], [6.476, 1.554, 16.536], [6.459, 5.408, 18.211], [9.978, 3.284, 23.712], [4.728, 0.515, 21.947], [9.965, 9.468, 20.126], [6.46, 9.591, 20.04], [4.565, 6.423, 18.184], [2.937, 7.222, 20.036], [7.902, 7.979, 15.939], [4.77, 8.16, 19.656], [4.73, 5.768, 21.943], [8.233, 7.556, 13.953], [6.476, 3.285, 23.702], [2.942, 4.292, 20.079], [2.977, 9.902, 22.24], [6.781, 0.413, 18.357], [2.983, 6.091, 23.76], [6.523, 7.053, 19.635], [8.231, 0.512, 21.952], [7.549, 9.844, 15.328], [9.987, 8.992, 15.89], [2.929, 1.81, 19.847], [2.978, 0.845, 23.762], [2.764, 8.533, 15.346], [1.226, 0.513, 21.953], [4.726, 3.241, 21.748], [6.478, 9.902, 22.24], [4.862, 1.036, 18.549], [6.48, 6.091, 23.759], [8.155, 6.615, 17.712], [8.234, 3.236, 21.75], [8.231, 5.764, 21.948], [9.25, 0.119, 14.996], [4.793, 2.736, 19.724], [4.727, 1.991, 23.332], [4.732, 7.238, 23.338], [9.979, 6.09, 23.764], [9.98, 4.651, 22.236], [4.238, 2.918, 14.415], [1.23, 7.236, 23.342], [3.386, 5.727, 15.728], [6.481, 8.533, 23.712], [6.348, 4.401, 19.957], [4.73, 8.49, 21.756], [6.476, 0.845, 23.76], [1.145, 8.367, 19.66], [4.996, 2.85, 16.253], [3.027, 5.715, 18.997], [10.102, 1.814, 20.168], [4.6, 3.779, 17.99], [1.293, 9.259, 16.078], [2.658, 1.758, 14.683], [1.568, 5.156, 16.125], [8.037, 3.427, 11.681], [1.601, 9.241, 17.891], [6.044, 7.318, 16.061], [8.335, 4.1, 18.114], [4.122, 7.534, 16.393], [0.462, 2.248, 16.606], [1.489, 10.152, 12.645], [4.383, 9.038, 17.851], [1.063, 0.589, 15.286], [6.579, 4.173, 16.342], [8.448, 1.518, 18.111], [7.898, 2.81, 16.707], [9.325, 2.122, 15.693], [7.837, 9.188, 17.86], [6.679, 1.832, 19.917]]}, "structure_after_r2SCAN": {"cell_angstrom": [10.5, 10.5, 29.0], "elements": "O O O Si O O Si O O Si Si Si O O Si Si O Si O Si O Si Si Si O O Si O Si O O O Si Si O O Si O O Si O O Si O O O O O O O O O O Si O Si Si O O Si O O O O O O O O Si O O O O O O O Hf Hf Hf Hf Hf Hf O Hf O Hf O O O O Hf O Hf O O O Hf O O Hf O O O O O O Hf Hf O O O O Hf Hf O O O O O O O O O O Hf O O O O O Hf Hf Hf Hf O Hf O Hf O O O O O Hf Sn Ga O O Ga Sn Sn O O O O Sn Ga O O O O O Ga O O O", "tags": "1001000010000011101111011111001000101000010000101111001100011000011101012112222121111112122211222211221111112121212121112122212122112222121212211111111111111111111111", "positions_angstrom": [[9.57, 10.148, 13.092], [1.394, 6.51, 7.491], [8.62, 4.161, 5.234], [0.438, 6.541, 11.083], [8.257, 10.079, 8.774], [5.277, 7.773, 5.706], [3.845, 8.242, 6.274], [9.301, 0.424, 6.672], [5.128, 8.349, 10.203], [4.896, 7.31, 8.984], [1.675, 0.043, 8.859], [8.517, 4.153, 8.362], [9.757, 8.275, 7.405], [2.667, 0.768, 7.822], [8.508, 9.975, 10.398], [7.092, 2.249, 11.073], [5.747, 2.227, 12.006], [6.628, 7.547, 6.56], [4.262, 5.969, 9.668], [2.798, 0.097, 11.8], [4.074, 2.232, 10.027], [7.545, 7.675, 12.481], [4.367, 3.67, 6.276], [4.778, 8.289, 11.794], [10.136, 9.922, 10.642], [9.93, 5.39, 11.625], [8.397, 4.994, 11.276], [0.394, 7.826, 12.088], [2.022, 5.938, 6.109], [6.277, 7.185, 8.126], [8.031, 8.632, 11.204], [3.202, 4.806, 6.142], [3.911, 0.792, 6.812], [8.727, 9.536, 7.323], [6.554, 2.584, 9.567], [3.847, 7.892, 7.878], [0.122, 9.436, 12.127], [3.892, 2.138, 5.854], [4.679, 3.568, 7.866], [0.535, 7.675, 8.212], [0.061, 2.708, 6.403], [1.388, 1.73, 17.819], [7.195, 4.681, 5.904], [7.486, 8.92, 6.492], [1.434, 8.998, 8.456], [0.747, 5.16, 5.392], [10.313, 6.069, 15.94], [3.81, 9.864, 6.031], [0.02, 7.063, 9.615], [7.831, 0.815, 11.05], [6.039, 8.208, 12.756], [3.124, 1.66, 12.36], [7.202, 4.192, 7.442], [10.064, 4.243, 6.053], [7.437, 6.14, 11.881], [3.481, 5.726, 11.09], [5.148, 2.332, 8.794], [7.341, 6.294, 5.843], [0.371, 0.977, 8.658], [4.257, 2.695, 11.582], [2.407, 0.109, 10.272], [2.702, 7.331, 5.519], [9.688, 4.899, 7.505], [8.979, 2.593, 8.478], [5.714, 4.137, 5.426], [1.88, 5.818, 10.971], [3.872, 4.257, 11.671], [8.247, 4.996, 9.675], [9.943, 1.676, 7.527], [3.888, 6.959, 12.062], [5.21, 1.019, 7.808], [4.065, 9.7, 12.136], [10.093, 1.175, 23.583], [1.665, 6.502, 17.771], [3.079, 10.014, 19.915], [1.344, 3.568, 21.567], [3.096, 4.986, 22.048], [1.344, 2.323, 23.155], [8.349, 7.568, 23.158], [9.997, 5.833, 17.997], [6.596, 4.987, 22.048], [8.616, 3.111, 19.57], [10.145, 7.423, 19.241], [8.362, 8.533, 19.388], [1.551, 3.562, 15.117], [3.118, 0.652, 18.197], [0.766, 4.124, 17.549], [8.355, 8.817, 21.576], [10.159, 4.735, 19.848], [1.345, 6.096, 21.768], [10.096, 10.232, 22.061], [1.347, 8.817, 21.575], [1.297, 3.156, 19.459], [3.676, 1.642, 16.268], [10.099, 8.864, 23.538], [3.095, 8.866, 23.531], [8.345, 2.321, 23.153], [3.093, 3.618, 23.523], [6.614, 1.839, 16.331], [6.542, 5.694, 18.038], [10.094, 3.617, 23.528], [4.844, 0.847, 21.764], [10.066, 9.794, 19.937], [6.576, 9.902, 19.864], [4.641, 6.715, 18.029], [3.033, 7.554, 19.881], [7.986, 8.225, 15.82], [4.88, 8.476, 19.488], [4.847, 6.1, 21.76], [8.318, 7.663, 13.874], [6.592, 3.617, 23.519], [3.054, 4.618, 19.875], [3.093, 10.234, 22.057], [6.904, 0.726, 18.178], [3.1, 6.423, 23.576], [6.624, 7.357, 19.431], [8.347, 0.844, 21.769], [7.641, 10.079, 15.152], [10.083, 9.286, 15.781], [3.06, 2.139, 19.655], [3.094, 1.177, 23.579], [2.873, 8.812, 15.188], [1.343, 0.845, 21.77], [4.842, 3.574, 21.565], [6.594, 10.235, 22.056], [4.997, 1.337, 18.383], [6.596, 6.424, 23.576], [8.261, 6.904, 17.53], [8.351, 3.568, 21.567], [8.347, 6.097, 21.764], [9.323, 0.378, 14.874], [4.941, 3.038, 19.552], [4.843, 2.323, 23.149], [4.848, 7.57, 23.154], [10.096, 6.422, 23.58], [10.096, 4.983, 22.053], [4.319, 3.182, 14.208], [1.347, 7.569, 23.159], [3.479, 6.005, 15.578], [6.598, 8.866, 23.528], [6.469, 4.714, 19.796], [4.846, 8.822, 21.572], [6.592, 1.177, 23.577], [1.245, 8.706, 19.488], [5.164, 3.157, 16.021], [3.084, 6.067, 18.837], [10.237, 2.14, 19.978], [4.874, 4.075, 17.799], [1.397, 9.546, 15.912], [2.749, 2.04, 14.573], [1.656, 5.458, 15.947], [8.024, 3.449, 11.676], [1.728, 9.571, 17.716], [6.132, 7.57, 15.927], [8.425, 4.408, 17.93], [4.216, 7.82, 16.247], [0.538, 2.57, 16.448], [1.53, 10.096, 12.612], [4.489, 9.336, 17.676], [1.184, 0.85, 15.103], [6.734, 4.479, 16.07], [8.582, 1.836, 17.919], [8.02, 3.12, 16.516], [9.436, 2.414, 15.501], [7.928, 9.485, 17.694], [6.818, 2.135, 19.741]]}, "run_times": ["melt and quench of 2 cells with the learned potential PET-MAD, 64 runs (166 atoms): 2,485 to 5,979 s each on 4 vCPUs (AMD EPYC, Intel Xeon).", "r²SCAN relaxation, 128 runs (166 atoms): 150 to 1,558 s each on 16 vCPUs (AMD EPYC, Intel Xeon).", "HSE06 single point, 4 runs (166 atoms): 434 to 637 s each on 16 vCPUs (AMD EPYC)."]}